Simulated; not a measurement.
{"formula": "Mg8Au2Sn", "space_group": "Cm", "property": "plasma frequency and Fermi velocity", "method": {"name": "r²SCAN", "program": "The DFT code and BoltzTraP2 26.3.1", "known_error": "In our tests on 28 metals, its plasma frequencies missed the measured ones by 13% in the median and were mostly too high, most of all in the magnets Fe and FeSn, at 1.7 and 2.6 times the measured."}, "notes": ["BoltzTraP2 interpolated the bands from 3842 irreducible k-points. The sums over the Fermi surface are at 300 K, without spin–orbit coupling. The plasma frequency is Drude's, unscreened. All electrons are taken to have one mean free path λ, which isn't calculated. Correlations that make electrons heavier are left out.", "The remaining notes are on the crystal's structure and ground state.", "The crystal's structure is within 0.1 Å of space group Imm2."], "structure": {"cell": {"a": 15.763, "b": 4.656, "c": 6.856, "beta": 115.48}, "sites": [["Mg", "2a", 0, 0, 0], ["Mg", "2a", 0.0425, 0, 0.5971], ["Mg", "2a", 0.2087, 0, 0.0834], ["Mg", "2a", 0.3732, 0, 0.9272], ["Mg", "2a", 0.4168, 0, 0.4111], ["Mg", "2a", 0.5921, 0, 0.2825], ["Mg", "2a", 0.7069, 0, 0.7947], ["Mg", "2a", 0.8281, 0, 0.5254], ["Au", "2a", 0.5445, 0, 0.8467], ["Au", "2a", 0.8679, 0, 0.1709], ["Sn", "2a", 0.2083, 0, 0.5037]], "relaxed_in": "r²SCAN", "starting_structure": "a calculated one from the Alexandria database"}, "values": {"plasma_frequency_eV": 4.71, "rms_fermi_velocity_1e5_m_per_s": 7.58, "resistivity_times_mean_free_path_1e-16_ohm_m2": 18.3, "lowest_plasma_frequency_eV": 4.32, "highest_plasma_frequency_eV": 5.02, "resistivity_times_mean_free_path_along_best_axis_1e-16_ohm_m2": 16.4, "resistivity_times_mean_free_path_along_worst_axis_1e-16_ohm_m2": 20.4}, "ground_state": {"method": "r²SCAN", "program": "dft", "energy_above_hull_meV_per_atom": 74, "magnetic_order": "none"}, "notes_on_the_results": {"notes": ["The plasma frequency is 5.02 eV along b, 4.77 normal to the bc plane and 4.32 along c, with a root mean square of 4.71. On their own k-mesh, these sums have 0.30 states per eV and atom at the Fermi level.", "The resistivity times λ is 16.4 × 10⁻¹⁶ Ω m² along b, 18.6 normal to the bc plane and 20.4 along c, with a harmonic mean of 18.3.", "The remaining notes are on the crystal's structure and ground state.", "The crystal's relaxation began in space group P1 with 11 atoms in the primitive cell, and ended within 0.03 Å of the higher symmetry of space group Cm."]}, "run_times": {"this_property": ["r²SCAN single point with band energies, 9 runs (11 atoms, 210 k-points): from 11 s (bands at 182 k-points) to 61 s (bands at 1,281 k-points) on 16 vCPUs (AMD EPYC), summing to 5.9 min.", "BoltzTraP2, band interpolation and Boltzmann transport, 3 runs (11 atoms, 6 bands): from 11 s (182 irreducible k-points) to 16 s (1,332 irreducible k-points) on 4 vCPUs (AMD EPYC), summing to 41 s.", "BoltzTraP2, band interpolation and Boltzmann transport (11 atoms, 6 bands, 3,842 irreducible k-points): 1.9 min on 32 vCPUs (AMD EPYC).", "Together these used 2.6 vCPU-hours."]}}